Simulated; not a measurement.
{"film": "amorphous Sn–Zn oxide (Sn:Zn = 1:1)", "defect": "an oxygen vacancy", "series": "Oxygen vacancies in amorphous Sn–Zn oxide (Sn:Zn = 1:1), from site to site", "method": "Plane-wave PAW DFT in our DFT code, at the one k-point (¼, ¼, ¼) and at the film's own fixed lattice. r²SCAN found the structures, with the middle of a smooth cutoff at 330 eV in the searches and then at 540 eV. HSE06, DD-PBE0 and HISS are single points at those structures, at 510 eV. DD-PBE0 has 1/ε∞ = 0.263 of exact exchange, by the film's calculated ε∞, and HISS is a double range-separated hybrid. An even number of electrons was relaxed without spin, and then tested for a lower magnetic state in r²SCAN, but in the hybrids only at saddles with a narrow gap. \"HSE06, relaxed\" is no single point, but has each structure converged again in HSE06. At each charge DFT relaxed starting structures about the site, and for a full shell that stayed there a learned potential proposed more. The lowest form at the site was taken, which needn't be the lowest in the cell. Where hops were searched, it then settled, step by step, into any lower minimum that it reaches with its electrons kept, either over less than 0.2 eV or, if that minimum is no hop away, by a way no higher than its lowest hop. Values are for the settled form unless they say otherwise. A vacancy lies at that O site of the perfect film which is left over when all O are matched to those by the least movement, so it can move while trapped electrons stay on some of the same metals. An ionised one often settles at another site, and its main level then includes that move. Annealing, which wasn't done, would let an ionised one find lower sites and the glass close up further about it, and so raise its levels. Where no other start held two electrons, some moved metals or an O by 1 to 3 Å to make room for them, and how fast such a form arises is unknown. A formation energy has the Fermi level at the conduction edge, counts O from ½O₂ and H from ½H₂ at rest, and has Kumagai and Oba's correction for a charge's images. A level (q/q′) is the Fermi level at which those charges tie. Levels are counted from the same method's conduction edge in the perfect cell, with its atoms at rest, so a negative one is in the gap and a positive one in the band. That edge is at Γ, from a 2×2×2 mesh. Electrons that spread over more than a quarter of the atoms are the band's, and give no value. Atoms' shares and charges, lengths and harmonic wavenumbers are r²SCAN's. A free energy adds the ideal gas and three modes for each atom that comes or goes, and no other change in the film's vibrations or edges. To see whether the glass itself had relaxed, each full shell's form was undone, with any missing O put back in the best of up to 25 holes. A form one hop away wasn't, and may include such a gain. It's the end of one of the lowest few hops, and others may end lower. A metal counts as bonded to O and to H within 2.6 and 2.35 Å for Sn and 2.5 and 2.25 Å for Zn. A bond to O is broken or made if it passes that by 0.15 Å on both sides. Coordinates are in Å from the O, the vacant site, the H or the middle of two H.", "film's_making": "The film is modelled by 6 cubic and periodic cells of 155 atoms, with no surface and no hydrogen of their own. They're fully oxidised (Sn at +4, Zn at +2), so no cation dopes them, and they have no carriers. A learned potential cooled each from a melt, at 30 K/ps from 1,900 to 700 K, at no pressure. Its cations began mixed at random, and cells so small can't show whether they would separate. r²SCAN relaxed the cells to zero pressure, though a cube keeps a shear stress, mostly of 1 to 2 GPa, and aged them: it put a vacancy (neutral, and +2) or a proton at each O, or a hydride beside each metal atom, relaxed, undid that and relaxed again, and kept forms that were over 0.04 eV lower with no O–O or metal–metal bond. A wider search can still find lower ones. A sputtered or ALD film isn't made so, and its structure may differ.", "known_errors": "A random sample of defects was repeated, across some tens of amorphous oxides of In or Sn with various other cations. At the same structures, 34 r²SCAN levels differed in VASP by 0.03 eV, and 70 formation energies by 0.05 (root mean squares; 2 and 4% of the gap). From each method's conduction edge, 136 levels lay on average 0.53 eV higher in r²SCAN than in the RPA with G₀W₀'s edge, and 0.38 higher in HSE06 (20 and 14% of G₀W₀'s gap). DD-PBE0's and HISS's differed from the RPA's by 2 and 4% of it (root mean squares), though their gaps are 19 and 23% wider. None of those was a one-electron level, or that of a hydroxyl's own search. The following tests are of the same methods in amorphous In–Ga–Zn oxides, and not in this film. At 34 sites r²SCAN's search was repeated with twice the effort and another seed. Of their 60 forms, 49 kept their energy within 0.05 eV. Seven came out lower, by up to 0.4 eV (about 30% of r²SCAN's gap), and four higher, by up to 0.75. Forms in five compositions were relaxed again in cells eight times as large, in r²SCAN at the lower cutoff and with no new search. Some bare vacancies then gave their electrons to the band, and fell by 0.4 to 1.5 eV (30% of r²SCAN's gap or more), so the small cell can hold forms that a film wouldn't. They were all three neutral ones whose filled level lay within 0.3 eV of the conduction edge, three of 13 from there to 0.7, and seven of nine at +1 within 0.6, but none of 13 deeper forms. With electrons kept at the defect, 39 levels moved by 0.05 eV (root mean square; 4% of that gap), and 81 formation energies by 0.06, but 20 others, in which more than five atoms move over 0.5 Å, by 0.18 (15%). Where the ionised vacancy barely stays at its site, how far it settles depends on the search. ", "lab_check": "Nothing that this method gives for defects in this film has been checked against measurements. Against six measured amorphous oxides with Sn or Mg, HSE06's gaps were on average 31% too narrow, and HISS's and DD-PBE0's 12 and 15% off (root mean squares). What follows is of the same method in oxides of In, Ga and Zn alone. We found no measured thermodynamic level or formation energy of this defect in an amorphous film, so those and their trends with composition are unchecked. In crystalline ZnO, each method makes the vacancy deep, with no stable +1 charge, as is observed. Its filled level's depth there was 32% (1.0 eV) less than its absorption peak's energy in HSE06, which misses our bar of 0.8 eV, and 9 to 11% less in DD-PBE0 and HISS. With no bar set, 53 neutral vacancies' filled levels in amorphous InGaZnO₄ were compared with the mean optical depths of states in two sorts of transistor, which were put down to vacancies only by comparison with DFT. On average HSE06's were 17 and 31% too shallow, DD-PBE0's 36 and 13% too deep, and HISS's within 15%. HSE06's gap of amorphous InGaZnO₄ is 21% under measured ones, and DD-PBE0's and HISS's are 8 to 9% over.", "cell": {"atoms": "Sn31 Zn31 O93", "side_Å": 12.52, "film's_density_g/cm³": 6.2}, "site": "cell 5, site 109 (SnZn3), an O that was chosen at random, apart from its cell's others", "that_O_in_the_perfect_film": {"its_metals_(and_how_many_O_each_has)": "Zn at 1.98 Å (4 O), Zn at 2.01 Å (5 O), Sn at 2.04 Å (6 O), Zn at 2.13 Å (4 O)", "Bader_charge_e": -1.27, "electron's_potential_energy_over_the_mean_at_O_eV": 0.2, "atoms_within_3.5_Å_xyz": "O 0.00 0.00 0.00; Zn 0.07 0.61 1.88; Zn 0.86 -1.42 -1.15; Sn 0.17 1.78 -0.96; Zn -1.98 -0.70 0.36; O 0.79 0.36 -2.55; O -1.86 0.41 1.94; O 0.29 2.61 0.97; O 2.16 1.89 -0.83; O -0.87 -2.41 -1.59; O -1.54 -2.39 1.13; O -3.03 -0.04 -1.04; O -1.64 2.09 -1.92; O 1.24 -3.16 -0.01; O 2.82 -1.18 -1.64"}, "cell's_gap_eV": {"r²SCAN": 1.27, "HSE06": 2.38, "DD-PBE0": 3.2, "HISS": 3.33, "HSE06, relaxed": 2.44}, "calculated_static_permittivity_in_the_correction": 13.5, "charges": [{"charge": "+2", "starting_structures": "28, of which 2 went to another place or bonding", "film's_change": {"furthest_move": "O by 1.42 Å", "move_over_0.5_Å": "2 O, 3 Zn and 1 Sn", "bonds_broken": "1 Sn–O and 3 Zn–O", "bonds_made": "6 Zn–O"}, "atoms_within_3.5_Å_xyz": "O 1.61 1.73 -0.39; Zn -0.21 -0.63 2.40; O -1.71 0.43 1.78; O 0.70 0.20 -2.49; Zn -2.45 -0.86 0.49; Sn -0.09 2.55 -0.82; Zn 0.91 -1.79 -1.81; O -1.28 -2.22 1.18; O -0.99 -2.37 -1.63; O -3.07 0.06 -1.03; Sn 2.58 0.81 -2.00; O -1.69 2.27 -1.97; O 1.24 -3.22 -0.31; O 2.85 -1.17 -1.67", "formation_energy_eV": {"r²SCAN": 3.11, "HSE06": 3.41, "DD-PBE0": 4.17, "HISS": 4.68, "HSE06, relaxed": 3.49}, "of_which_the_images'_correction_in_r²SCAN_eV": 0.39, "a_lower_form_one_hop_away": {"hop": "the vacancy moves", "barrier_in_r²SCAN_eV": 0.99, "formation_energy_eV": {"r²SCAN": 2.4, "HSE06": 2.63, "DD-PBE0": 3.39, "HISS": 3.8, "HSE06, relaxed": 2.72}}}, {"charge": "+1", "starting_structures": "4", "trapped_electrons": {"of_the_highest_filled_level": "Sn with 4 O has 34% (and gains 0.54 e)"}, "film's_change": {"furthest_move": "O by 1.40 Å", "move_over_0.5_Å": "2 O, 5 Zn and 1 Sn", "bonds_broken": "1 Sn–O and 3 Zn–O", "bonds_made": "6 Zn–O"}, "trapped_electrons'_Kohn–Sham_level_eV": {"r²SCAN": -0.44, "HSE06": -0.99, "DD-PBE0": -1.75, "HISS": -1.56, "HSE06, relaxed": -1.08}, "formation_energy_eV": {"r²SCAN": 3.05, "HSE06": 3.2, "DD-PBE0": 3.61, "HISS": 4.11, "HSE06, relaxed": 3.24}, "of_which_the_images'_correction_in_r²SCAN_eV": 0.1}, {"charge": "0", "starting_structures": "37", "trapped_electrons": {"of_the_highest_filled_level": "Sn with 4 O has 30% (and gains 1.03 e)"}, "film's_change": {"furthest_move": "Zn by 0.93 Å", "move_over_0.5_Å": "3 Zn, 1 Sn and 1 O", "bonds_broken": "1 Sn–O and 1 Zn–O", "bonds_made": "4 Zn–O"}, "atoms_within_3.5_Å_xyz": "Sn -0.15 1.05 -0.65; Zn -0.09 0.94 2.13; O 0.68 0.08 -2.46; O 1.76 1.78 -0.87; Zn -2.43 -0.88 0.59; Zn 0.95 -1.90 -1.76; O -1.92 0.39 1.94; O 0.40 2.64 1.17; O -1.44 -2.40 1.15; O -0.90 -2.52 -1.61; O -3.00 -0.03 -1.03; O -1.51 2.10 -1.89; O 1.25 -3.25 -0.15", "trapped_electrons'_Kohn–Sham_level_eV": {"r²SCAN": -0.87, "HSE06": -1.54, "DD-PBE0": -2.3, "HISS": -2.09, "HSE06, relaxed": -1.62}, "formation_energy_eV": {"r²SCAN": 3.14, "HSE06": 2.96, "DD-PBE0": 3.0, "HISS": 3.38, "HSE06, relaxed": 2.96}, "a_lower_form_one_hop_away": {"hop": "the vacancy moves", "barrier_in_r²SCAN_eV": 1.08, "formation_energy_eV": {"r²SCAN": 2.84, "HSE06": 2.67, "DD-PBE0": 2.71, "HISS": 3.12, "HSE06, relaxed": 2.66}}}], "level_(+2/0)_from_the_conduction_edge_eV": {"r²SCAN": 0.01, "HSE06": -0.22, "DD-PBE0": -0.59, "HISS": -0.65, "HSE06, relaxed": -0.26}, "that_level_with_the_lower_forms_one_hop_away_eV": {"r²SCAN": 0.22, "HSE06": 0.02, "DD-PBE0": -0.34, "HISS": -0.34, "HSE06, relaxed": -0.03}, "stable_charge_at_the_conduction_edge,_before_any_hop": {"r²SCAN": "+1", "HSE06": "0", "DD-PBE0": "0", "HISS": "0", "HSE06, relaxed": "0"}, "those_methods_agree_on_it": false, "levels_with_every_charge_at_the_chosen_site_eV": {"(+2/+1)": {"r²SCAN": -0.05, "HSE06": -0.21, "DD-PBE0": -0.56, "HISS": -0.57, "HSE06, relaxed": -0.25}, "(+1/0)": {"r²SCAN": 0.08, "HSE06": -0.24, "DD-PBE0": -0.61, "HISS": -0.73, "HSE06, relaxed": -0.28}}, "correlation_energy_U_there,_the_second_electron's_level_less_the_first's_eV": {"r²SCAN": 0.13, "HSE06": -0.03, "DD-PBE0": -0.04, "HISS": -0.15, "HSE06, relaxed": -0.03}, "notes": ["At charge +2, the film doesn't go back once the defect is undone, but in r²SCAN stays 0.29 eV over where it began.", "At charge +1, in r²SCAN, the highest filled level lies over the conduction edge or within 0.6 eV of it, so in a larger cell the band may take its electrons.", "In HSE06, the other charge is the stable one after that hop."], "note_on_the_runs": "A run of rough relaxations has up to four, with the time of all and the steps of the longest.", "run_times": ["rough r²SCAN relaxations of a search, in our DFT code, 37 runs (154 to 155 atoms): 78 to 2,346 s each on 4 vCPUs (AMD EPYC, Intel Xeon).", "relaxations with a learned potential, and not DFT, 2 runs (154 atoms): 5 to 6 s each on one shared H100.", "r²SCAN relaxation and single point, in our DFT code, 5 runs (154 to 155 atoms): 187 to 764 s each on 8 vCPUs (AMD EPYC, Intel Xeon).", "single points in HSE06, DD-PBE0, HISS, with the search for lower states, in our DFT code, 4 runs (154 to 155 atoms): 34 to 130 s each on one H100.", "HSE06 relaxation and single point, in our DFT code, 4 runs (154 to 155 atoms): 22 to 52 s each on one H100.", "the molecule O₂ in each method, in our DFT code (2 atoms): 215 s on 8 vCPUs (AMD EPYC).", "r²SCAN force constants by finite differences, in our DFT code (155 atoms): 463 s on 8 vCPUs (Intel Xeon).", "single points in r²SCAN, HSE06, DD-PBE0, HISS, with the search for lower states, in our DFT code (155 atoms): 114 s on one H100.", "single points in HSE06, with the search for lower states, in our DFT code (155 atoms): 35 s on one H100."]}